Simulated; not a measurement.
{"material": "amorphous Ta₅₉Hf₁₈Zr₁₈Si₅ oxide", "nominal_atomic_percent": {"Hf": 5.46, "O": 69.65, "Si": 1.52, "Ta": 17.91, "Zr": 5.46}, "how_its_cells_were_made": "The learned potential PET-MAD-S 1.6 cooled 6 melts of about 100 atoms (starting temperature 4200 to 4400 K) at 92 to 98 K/ps, with its pressure corrected to DFT's, to 45% of their starting temperature, and then to 300 K in a few ps. VASP, in r²SCAN+rVV10 without spin, then relaxed each glass's atoms and volume at 0 K. Springs kept the hot anions from pairing. So fast a quench leaves more disorder than a real glass has, and the composition may really crystallise or unmix.", "cell": "Number 4 of 6. One cell's values scatter about the glass's.", "atoms_in_the_cell": {"Hf": 6, "O": 71, "Si": 1, "Ta": 18, "Zr": 6}, "structure": {"method": "A learned potential's quench, last relaxed in r²SCAN+rVV10 by our DFT code.", "cubic_cell_side_angstrom": 11.078, "positions_angstrom": {"Hf": [[9.2, 4.07, 8.27], [11.07, 9.15, 5.56], [3.94, 3.06, 5.16], [2.78, 5.48, 10.25], [5.56, 0.15, 9.66], [3.81, 8.45, 9.34]], "O": [[3.39, 1.29, 4.37], [5.25, 9.44, 8.25], [4.92, 3.05, 2.1], [9.14, 2.64, 9.94], [2.2, 7.42, 10.06], [10.99, 2.96, 8.2], [10.39, 4.77, 3.67], [3.19, 7.13, 7.76], [8.68, 5.16, 9.84], [2.36, 2.19, 6.7], [0.9, 0.57, 8.46], [0.45, 1.58, 10.93], [9.37, 10.29, 4.92], [0.75, 7.3, 6.2], [6.1, 2.22, 9.58], [9.65, 10.7, 10.02], [7.47, 6.89, 0.41], [3.35, 4.31, 3.7], [7.1, 2.23, 1.0], [6.38, 4.5, 0.11], [4.03, 0.66, 8.54], [4.74, 1.08, 0.33], [8.45, 4.8, 5.15], [3.59, 9.34, 2.96], [3.14, 4.6, 6.42], [1.35, 10.74, 5.62], [1.35, 3.34, 2.11], [5.47, 5.21, 5.33], [3.27, 6.92, 4.85], [10.57, 9.08, 7.57], [8.11, 1.48, 3.84], [6.96, 10.39, 0.44], [7.8, 9.12, 6.7], [9.94, 3.18, 1.71], [6.71, 0.41, 6.22], [1.35, 8.88, 3.99], [9.72, 7.77, 4.77], [9.76, 0.3, 1.59], [5.44, 7.8, 6.24], [4.63, 6.74, 10.38], [3.59, 6.41, 2.03], [5.65, 5.38, 2.51], [0.56, 4.31, 5.78], [5.63, 8.15, 1.68], [1.08, 6.38, 2.87], [3.95, 10.25, 5.85], [9.35, 0.45, 7.48], [1.67, 5.13, 8.59], [5.0, 2.62, 6.82], [7.81, 3.87, 2.84], [5.3, 5.44, 7.93], [8.28, 9.29, 2.51], [10.78, 1.94, 3.86], [9.15, 2.52, 5.87], [1.67, 0.22, 2.61], [10.77, 6.95, 9.54], [7.41, 3.66, 7.69], [2.25, 9.37, 8.34], [9.69, 5.57, 1.02], [4.37, 9.75, 10.75], [7.35, 6.92, 3.89], [7.32, 10.77, 8.86], [6.39, 9.48, 4.51], [9.85, 8.46, 0.63], [4.09, 3.73, 9.59], [3.74, 4.41, 0.74], [8.41, 8.22, 9.45], [5.92, 3.06, 4.36], [9.83, 5.65, 7.3], [5.66, 0.4, 2.87], [1.2, 5.25, 0.29]], "Si": [[4.09, 4.68, 2.35]], "Ta": [[10.57, 1.27, 9.42], [8.04, 8.69, 4.19], [8.85, 10.08, 0.73], [2.58, 7.49, 3.3], [0.29, 4.87, 1.88], [5.76, 6.5, 0.83], [4.32, 6.29, 6.5], [2.59, 10.69, 4.09], [6.51, 2.02, 2.83], [6.88, 5.1, 4.15], [5.62, 3.58, 8.2], [5.1, 2.96, 0.11], [8.5, 0.72, 5.8], [5.69, 9.7, 6.35], [8.7, 9.66, 8.28], [9.38, 3.14, 4.01], [1.49, 3.78, 7.23], [9.32, 6.94, 10.65]], "Zr": [[10.39, 5.92, 5.47], [8.42, 3.81, 0.42], [0.35, 1.59, 1.93], [1.05, 7.62, 8.25], [2.53, 0.17, 7.42], [5.16, 10.06, 1.53]]}}, "density": {"method": "The volume that VASP's r²SCAN+rVV10 gave after the learned potential's quench.", "known_error": "It was 4% from the measured density (root mean square) in 45 oxide glasses and dense films.", "g_per_cm3": 7.38}, "thermal_conductivity": {"method": "Calculated by the harmonic theory of Allen and Feldman, in r²SCAN+rVV10 without spin, by our plane-wave PAW DFT code. That relaxed the cell's atoms again at its volume, to 0.003 eV/Å, and found its force constants by perturbation theory, at 500 eV and Γ. They were interpolated to 4×4×4 wavevectors, with the long-ranged forces of the Born charges. A mode's diffusivity sums its couplings to the others by the heat flux, and we gave that sum's delta function a Gaussian's standard deviation of 1.1 meV, which is four spacings of the lower half of the modes. The modes have Bose–Einstein statistics, and the structure is frozen at every temperature. Anharmonicity, the long free paths of sound waves, any electrons' heat and a film's interfaces are left out.", "known_error": "It usually reads low, and it failed its check on films. For about 55 bulk oxide glasses at room temperature, it gave a median 0.8 of the measured value, and 0.65 to 1.1 for eight in ten. About a quarter of those were measured as diffusivities, which we multiplied by our own heat capacities. For 19 oxide and nitride films the median was 0.8 too, but that range was 0.5 to 1.6, and it predicted the changes between one laboratory's films no better than assuming none. In–Zn and In–Ga–Zn oxides read 0.45 to 0.75, and no oxide of Hf or Zr could be checked. Other temperatures are nearly unchecked, and the cold values can be much lower still, as Si₃N₄'s was at 100 K.", "at_300_k_w_per_m_k": 0.768, "along_x_y_and_z_at_300_k_w_per_m_k": [0.74, 0.818, 0.746], "by_temperature_w_per_m_k": {"100 K": 0.387, "150 K": 0.528, "200 K": 0.632, "250 K": 0.71, "300 K": 0.768, "400 K": 0.845, "500 K": 0.89, "600 K": 0.918}}, "dielectric_response": {"method": "Perturbation theory in r²SCAN+rVV10 by our DFT code, on a shifted 2×2×2 mesh, with the ions' part from the harmonic modes at Γ. One soft mode can dominate that part in a cell.", "known_error": "These weren't themselves checked against measurements. In 356 oxide cells both constants were a median 2% above those of a method in VASP, whose static constant erred by about 25% against measured oxides. That one was 1.6 to 1.8 times too high for five of nine films with much La or Zr, and only 0.4 to 0.6 of the four highest measured constants, those of Nb₂O₅, SrTa₂O₆, LaLuO₃ and a bismuth borate.", "electronic_dielectric_constant": 4.33, "static_dielectric_constant": 22.2, "mean_born_charges_e": {"Hf": 5.22, "O": -2.52, "Si": 3.83, "Ta": 6.13, "Zr": 5.61}}, "run_times": ["r²SCAN+rVV10 relaxation, perturbation theory with a field and Allen–Feldman sums in our DFT code (102 atoms): 587 s on 16 vCPUs (AMD EPYC)."]}